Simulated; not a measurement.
{"formula": "C6H22N2O6P2", "space_group": "P2_1/c", "property": "band gap", "method": {"name": "HSE06, without phonons or spin–orbit coupling, but for the values that name the coupling", "program": "dft", "known_error": "In our tests on crystals of molecules or rare-gas atoms, HSE06's gap was 2 to 4.6 eV narrower than our G₀W₀'s and 3.8 narrower than one measured band gap, though 0.3 above one edge of absorption."}, "notes": ["HSE06's band edges were sought on its k-mesh, at points where the ground state's bands lie at or near their edges, and where its own levels pointed to a narrower gap. So a place that symmetry doesn't fix is usually taken from those bands, and is only rough.", "Coordinates of k are in the reciprocal axes of the conventional cell."], "values": {"band_gap_eV": 8.24, "gap_type": "indirect", "valence_top_at": "near k = (0.33, 0, −0.33)", "conduction_bottom_at": "Γ", "least_direct_gap_eV": 8.27, "least_direct_gap_at": "Γ", "band_gap_with_spin_orbit_eV": 8.24}, "structure": {"cell": {"a": 4.892, "b": 8.742, "c": 14.885, "beta": 107.2}, "sites": [["C", "4e", 0.003, 0.1262, 0.3926], ["C", "4e", 0.1079, 0.0122, 0.4729], ["C", "4e", 0.2224, 0.1543, 0.3408], ["H", "4e", 0.0797, 0.7318, 0.7678], ["H", "4e", 0.0489, 0.7351, 0.0796], ["H", "4e", 0.1516, 0.1148, 0.8071], ["H", "4e", 0.1957, 0.5849, 0.1574], ["H", "4e", 0.1541, 0.5979, 0.9449], ["H", "4e", 0.1183, 0.0269, 0.1126], ["H", "4e", 0.2622, 0.2176, 0.7274], ["H", "4e", 0.2572, 0.0526, 0.3031], ["H", "4e", 0.3092, 0.053, 0.5214], ["H", "4e", 0.4281, 0.188, 0.3892], ["H", "4e", 0.5529, 0.6704, 0.4877], ["P", "4e", 0.4698, 0.6254, 0.393], ["O", "4e", 0.179, 0.5503, 0.3707], ["O", "4e", 0.3152, 0.506, 0.6129], ["O", "4e", 0.4855, 0.7385, 0.8326], ["N", "4e", 0.1315, 0.2189, 0.7716]], "relaxed_in": "r²SCAN+rVV10", "starting_structure": "a measured one from the Crystallography Open Database"}, "ground_state": {"method": "r²SCAN+rVV10", "program": "dft", "energy_above_hull_meV_per_atom": 69, "band_gap_eV": 7.01, "magnetic_order": "none"}, "notes_on_the_results": {"notes": ["Spin–orbit coupling doesn't change the gap in r²SCAN on this structure, and so is taken not to change HSE06's.", "The remaining notes are on the crystal's structure and ground state.", "Its volume ends 6% smaller than in the measured structure from which it began. The calculation leaves out thermal and zero-point expansion."]}, "run_times": {"this_property": ["HSE06 single point with band energies (76 atoms, 18 k-points, bands at 9 k-points): 44 s on 32 vCPUs (AMD EPYC).", "r²SCAN single point, 2 runs (76 atoms): 8 s (16 k-points) and 19 s (72 k-points) on 16 vCPUs (AMD EPYC).", "r²SCAN single point with band energies, 2 runs (76 atoms, 16 k-points): 13 s (bands at 15 k-points) and 26 s (bands at 67 k-points) on 16 vCPUs (AMD EPYC).", "r²SCAN+SOC single point with band energies (76 atoms, 16 k-points, with a search for the band edges over many further k-points): 27 s on 16 vCPUs (AMD EPYC).", "Together these used 48 vCPU-minutes.", "Of these, the runs added for a study of the band edges with spin–orbit coupling (methods run: r²SCAN, r²SCAN+SOC) used 25 vCPU-minutes.", "A calculation may also rest on runs that weren't added for it."]}}